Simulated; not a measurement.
{"material": "PtS₂ on MoTeSe", "family": "stacked monolayers of transition-metal dichalcogenides", "design": {"first": "MoTeSe", "second": "PtS2"}, "what": "The band offsets of one monolayer on another. The barrier for an electron is the second sheet's conduction edge less the first's, and for a hole the first's valence edge less the second's. Where a sheet's two faces are of different elements, the one named last faces the other sheet. A polar sheet's free structure may be given either way up. No sheet's stability was tested. Structures are Cartesian, in Å.", "method": "Each free sheet is relaxed in r²SCAN+rVV10 within its structure type, after a rough relaxation in PBEsol. Its band edges against the vacuum are HSE06's, with r²SCAN's shift by spin–orbit coupling. A slightly strained common cell, relaxed in r²SCAN+rVV10, adds the dipole that joining makes. It stands for a twisted or incommensurate stack, on which the spacing and binding depend. The sheets' mixing of states and screening of each other are left out, as are excitons, and an alloy is one ordered cell. All is in VASP, without spin polarisation.", "check_against_measurements": {"summary": "Five measured barriers for electrons, all between dichalcogenides of Mo, W or Pt, were missed by 0.07 eV on average, and the difference between two that share a sheet by 0.13 eV, against 0.29 for predicting no change. Three are differences of excitons' energies that neglect their binding, so are probably too small (Baranowski 2017, Catanzaro 2023, Zhao 2024), one is converted from a valence offset (Li 2021, with Goryca 2019's gaps), and the only one from tunnelling spectra was missed by 0.26 eV (Zhang 2025). No polar sheet, no sheet of Zr, Hf or Pd, and no gap or binding energy was checked.", "properties": {"barrier for electrons": {"bar": "missed, with only five measured junctions and four independent changes, where it asks for six of each (their error in a change was 0.13 eV, against 0.29 for predicting none)", "least_change_taken_as_resolved": "0.3 eV"}}, "failed": {"barrier for holes": "an error in a change of 1.12 eV, against a bar of 0.35 and 1.07 for predicting no change, mostly through three doubtful measurements among nine"}}, "caution": "Some of these results are doubtful; see the notes after them.", "first": {"name": "MoTeSe", "formula": "MoTeSe", "structure_type": "trigonal prisms, like MoS₂", "edges_against_the_facing_vacuum_eV": {"r2SCAN": {"valence": -5.721, "conduction": -4.343}, "HSE06": {"valence": -5.924, "conduction": -4.208}, "HSE06_with_spin_orbit_shift": {"valence": -5.808, "conduction": -4.215}}, "edges_in_this_cell's_zone": ["K", "K"], "gap_eV": 1.592, "least_direct_gap_eV": 1.592, "vacuum_rise_from_far_to_facing_side_eV": 0.82, "before_relaxing": {"symbols": ["Se", "Mo", "Te"], "cell": [[3.3536, 0.0, 0.0], [-1.6768, 2.904303, 0.0], [0.0, 0.0, 17.613473]], "positions": [[-0.0, 1.936202, 7.0], [0.0, 0.0, 8.674731], [-0.0, 1.936202, 10.613473]]}, "relaxed": {"symbols": ["Se", "Mo", "Te"], "cell": [[3.423682, 0.0, 0.0], [-1.711841, 2.964995, 0.0], [0.0, 0.0, 17.458476]], "positions": [[-0.0, 1.976664, 7.0], [-0.0, 0.0, 8.606471], [-0.0, 1.976664, 10.458476]]}}, "second": {"name": "PtS2", "formula": "PtS2", "structure_type": "octahedra, like CdI₂", "edges_against_the_facing_vacuum_eV": {"r2SCAN": {"valence": -6.638, "conduction": -4.574}, "HSE06": {"valence": -7.033, "conduction": -4.344}, "HSE06_with_spin_orbit_shift": {"valence": -6.944, "conduction": -4.323}}, "edges_in_this_cell's_zone": ["0.49 Å⁻¹ from Γ", "0.46 Å⁻¹ from Γ"], "gap_eV": 2.621, "least_direct_gap_eV": 2.742, "vacuum_rise_from_far_to_facing_side_eV": -0.0, "before_relaxing": {"symbols": ["S", "Pt", "S"], "cell": [[3.4463, 0.0, 0.0], [-1.72315, 2.984583, 0.0], [0.0, 0.0, 16.719636]], "positions": [[-0.0, 1.989722, 7.0], [0.0, 0.0, 8.359818], [1.72315, 0.994861, 9.719636]]}, "relaxed": {"symbols": ["S", "Pt", "S"], "cell": [[3.526141, 0.0, 0.0], [-1.76307, 3.053728, 0.0], [0.0, 0.0, 16.491463]], "positions": [[-0.0, 2.035818, 7.0], [-0.0, 0.0, 8.245732], [1.76307, 1.017909, 9.491463]]}}, "alignment": "type II, with electrons in PtS₂ and holes in MoTeSe, 1.51 eV apart", "barriers_from_first_into_second_eV": {"electron": -0.08, "hole": 1.108}, "stack": {"principal_strains": [[0.0151, 0.0151], [-0.0144, -0.0144]], "spacing_A": 3.386, "rigid_binding_meV_per_A2": 16.09, "rise_of_second_sheet_by_the_dipole_eV": 0.028, "before_relaxing": {"symbols": ["Se", "Mo", "Te", "Se", "Mo", "Te", "Se", "Mo", "Te", "Se", "Mo", "Te", "Se", "Mo", "Te", "Se", "Mo", "Te", "Se", "Mo", "Te", "S", "Pt", "S", "S", "Pt", "S", "S", "Pt", "S", "S", "Pt", "S", "S", "Pt", "S", "S", "Pt", "S", "S", "Pt", "S"], "cell": [[9.19475, 0.0, 0.0], [-4.597375, 7.962888, 0.0], [0.0, 0.0, 23.288939]], "positions": [[3.940606, 0.75837, 10.458476], [5.910911, 1.137555, 8.852005], [3.940606, 0.75837, 7.0], [3.283838, 4.171037, 10.458476], [5.254143, 4.550222, 8.852005], [3.283838, 4.171037, 7.0], [0.656767, 1.895926, 10.458476], [2.627071, 2.275111, 8.852005], [0.656767, 1.895926, 7.0], [2.627071, 7.583703, 10.458476], [0.0, 0.0, 8.852005], [2.627071, 7.583703, 7.0], [-1e-06, 5.308592, 10.458476], [1.970303, 5.687777, 8.852005], [-1e-06, 5.308592, 7.0], [6.567678, 3.033481, 10.458476], [-0.656768, 3.412666, 8.852005], [6.567678, 3.033481, 7.0], [-3.28384, 6.446148, 10.458476], [-1.313536, 6.825333, 8.852005], [-3.28384, 6.446148, 7.0], [2.280304, 5.099408, 16.288939], [1.623536, 6.995333, 15.043207], [0.310001, 5.478593, 13.797476], [4.907375, 2.824297, 16.288939], [4.250607, 4.720222, 15.043207], [2.937072, 3.203482, 13.797476], [7.534446, 0.549186, 16.288939], [6.877678, 2.445111, 15.043207], [5.564143, 0.928371, 13.797476], [-1.003536, 3.961852, 16.288939], [-1.660304, 5.857777, 15.043207], [6.220911, 4.341037, 13.797476], [1.623536, 1.686741, 16.288939], [0.966768, 3.582666, 15.043207], [-0.346767, 2.065926, 13.797476], [-0.346768, 7.374519, 16.288939], [3.593839, 1.307555, 15.043207], [-2.317071, 7.753704, 13.797476], [5.564143, 6.236963, 16.288939], [0.31, 0.17, 15.043207], [3.59384, 6.616148, 13.797476]]}, "relaxed": {"symbols": ["Se", "Mo", "Te", "Se", "Mo", "Te", "Se", "Mo", "Te", "Se", "Mo", "Te", "Se", "Mo", "Te", "Se", "Mo", "Te", "Se", "Mo", "Te", "S", "Pt", "S", "S", "Pt", "S", "S", "Pt", "S", "S", "Pt", "S", "S", "Pt", "S", "S", "Pt", "S", "S", "Pt", "S"], "cell": [[9.19475, 0.0, 0.0], [-4.597375, 7.962888, 0.0], [0.0, 0.0, 23.357673]], "positions": [[3.94076, 0.75964, 10.426248], [5.91029, 1.137213, 8.830925], [3.940249, 0.758314, 7.000099], [3.28591, 4.174983, 10.420559], [5.255107, 4.550388, 8.831988], [3.283732, 4.171279, 7.0], [0.662607, 1.895479, 10.4206], [2.627769, 2.275805, 8.831475], [0.65661, 1.895965, 7.000185], [2.623705, 7.587433, 10.424478], [-0.000112, -0.000492, 8.833543], [2.627063, 7.583462, 7.000307], [-0.003268, 5.306851, 10.411373], [1.970417, 5.688559, 8.831742], [-2.4e-05, 5.30856, 7.000171], [6.56723, 3.029035, 10.424499], [-0.656892, 3.411175, 8.831291], [6.567872, 3.033522, 7.000021], [-3.285374, 6.44412, 10.426698], [-1.314966, 6.826062, 8.832096], [-3.283881, 6.44621, 7.000571], [2.279375, 5.099645, 16.355946], [1.624522, 6.997029, 15.082437], [0.314996, 5.480929, 13.817697], [4.90812, 2.824309, 16.357673], [4.249941, 4.720489, 15.080525], [2.935875, 3.198576, 13.809686], [7.535462, 0.551361, 16.356282], [6.877063, 2.445126, 15.081408], [5.565824, 0.928877, 13.80449], [-1.004614, 3.961794, 16.35629], [-1.660865, 5.858124, 15.081295], [6.219606, 4.342419, 13.80632], [1.623978, 1.685197, 16.355839], [0.966537, 3.581629, 15.083142], [-0.353635, 2.067159, 13.80979], [-0.346117, 7.373583, 16.356544], [3.595296, 1.307059, 15.081435], [-2.315265, 7.756371, 13.804897], [5.563839, 6.236433, 16.354981], [0.310399, 0.16972, 15.078867], [3.594975, 6.612674, 13.806161]]}}, "notes_on_the_results": {"warnings": ["One barrier is too near zero for this method to settle the type of alignment."]}, "run_times": ["r²SCAN+rVV10 relaxation of a free sheet in VASP, on 9×9 k-points, 2 runs (3 atoms): 196 to 276 s each on 16 vCPUs (Intel Xeon).", "r²SCAN and HSE06 bands of a free sheet in VASP, on 18×18 k-points, 2 runs (3 atoms): 285 to 312 s each on 16 vCPUs (AMD EPYC, Intel Xeon).", "r²SCAN bands of a free sheet with spin–orbit coupling in VASP, on 36×36 k-points, 2 runs (3 atoms): 313 to 416 s each on 16 vCPUs (AMD EPYC, Intel Xeon).", "r²SCAN+rVV10 search for the stack's spacing in VASP, on 3×3 k-points (42 atoms): 2,569 s on 16 vCPUs (AMD EPYC).", "r²SCAN+rVV10 relaxation of the stack in VASP, on 3×3 k-points (42 atoms): 1,260 s on 16 vCPUs (AMD EPYC).", "r²SCAN+rVV10 energy and dipole of the stack in VASP, on 3×3 k-points (42 atoms): 598 s on 16 vCPUs (Intel Xeon).", "r²SCAN+rVV10 energy and dipole of the stack's lower sheet in VASP, on 3×3 k-points (21 atoms): 385 s on 16 vCPUs (Intel Xeon).", "r²SCAN+rVV10 energy and dipole of the stack's upper sheet in VASP, on 3×3 k-points (21 atoms): 318 s on 16 vCPUs (AMD EPYC)."]}